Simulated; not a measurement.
{"formula": "Tl3TaS4", "space_group": "I-43m", "property": "barrier to an ion's migration", "of": {"ion": "Tl", "charge": 1, "mechanism": "vacancy", "path": "the easiest"}, "method": {"name": "r²SCAN+rVV10 in a supercell, on paths from nudged elastic bands in the learned potential PET-MAD", "program": "The DFT code, with UPET 0.3.1 and ASE 3.30 for the paths", "known_error": "For vacancies of singly charged cations in eleven crystals in our tests, plain r²SCAN missed measured barriers by 0.1 eV on average, and at worst by 0.3 eV."}, "notes": ["The barrier is the least energy, above the lowest form of one isolated vacancy, at which the hops that were found join into an endless path. The energy to make the vacancy, its binding to other defects, and zero-point motion are left out.", "The supercell has 64 atoms and repeats every 13.3 Å, with the crystal's lattice held. The vacancy is made by removing Tl⁺, against a uniform background charge, so no polaron goes with it.", "The potential's own figures, the neighbours at the saddle and the size corrections come from structures that the learned potential PET-MAD relaxed and DFT didn't. The potential was trained on r²SCAN, and has no notion of charge.", "Each energy has its own size correction, for the strain between the defect and its periodic copies, which the potential finds in a cell of 256 atoms.", "The search follows a limited number of forms and hops, and can miss a lower path.", "Fixed settings of the search for hops, unless a run says otherwise: BFGS relaxes the defect's forms to 0.015 eV/Å or for 150 steps, whichever comes first. Each hop is first relaxed halfway along, in up to 5 of the roomiest ways past the atoms in between. Only hops that may bear on a barrier, and a few more, get a band, by one of those ways. Another way gets one only if its middle lies below that band's top, so a lower way can be missed. A band starts with 5 to 9 images between its ends, and has springs of 1 eV/Å² and the improved tangent. FIRE moves it to 0.3 eV/Å or for 25 steps, and then, with its top image climbing and looser limits for the others, to 0.04 eV/Å or for 80 steps. A band that passes a resting place is split there. A top image that hasn't settled is then moved on its own, by BFGS. A hop is given up if its ends relax to other places, if over 0.12 eV/Å is left on its top image, or if an atom jumps over 2.2 Å between images. In a larger cell BFGS relaxes each form and saddle to 0.01 eV/Å or for 110 steps, with a saddle kept from moving along its unstable mode, or along its band if none is found. It counts as lost there if its fastest atom's distance to one of its 4 nearest neighbours changes by over 0.3 Å. Any band still running 120 minutes into the search is stopped, and so is any relaxation at 180 minutes.", "Fixed settings of the denser bands in PET-MAD: up to 12 hops that still have no saddle, and may decide the easiest path or the barrier that was asked for, get such bands from two starts, and keep the lower. Those have 7 to 35 images between their ends, whatever number the run has set, and springs of 5 eV/Å². FIRE moves them whole for up to 250 steps, and only then do their top images climb, by BFGS. They are given up 220 minutes into the search, and in this potential the search's other two limits on time are 180 minutes longer than usual.", "Fixed settings of DFT's correction of a hop: it takes up to 10 quasi-Newton steps, which start from the potential's force constants and move no atom over 0.2 Å. They end once the next is predicted to change the energy by under 0.02 eV, or 0.06 after the last that is allowed, and that change is added. A saddle whose first forces reach 0.15 eV/Å (rms) is also tested by a step off it, if any step is left.", "The values leave out spin–orbit coupling.", "The remaining notes are on the crystal's structure and ground state.", "The gap in r²SCAN+rVV10 is typically 20 to 30% too narrow, by our tests.", "With spin–orbit coupling a gap in r²SCAN+rVV10 is usually too narrow, so it needn't be nearer the real one than the gap without."], "caution": "Some of these results are doubtful; see the notes after them.", "values": {"barrier_eV": 0.15, "path_crosses_the_crystal": "in all three directions", "hops_calculated_in_DFT": [{"between": "two Tl sites", "length_Å": 3.83, "direction": "along ⟨100⟩", "saddle_above_the_lowest_form_eV": 0.15}], "neighbours_of_the_moving_ion": {"at_the_limiting_saddle": "4 S at 3.11 Å, 4 more S at 4.10 to 4.16 Å and 4 Ta at 4.24 to 4.27 Å", "nearest_other_atom_there": "Tl at 4.05 Å", "nearest_S_there_had_they_not_moved": "2.90 Å", "nearest_S_when_it_is_on_its_lattice_site": "4 at 3.12 Å"}, "size_correction_in_the_barrier_eV": -0.01, "by_the_learned_potential_alone": {"barrier_eV": 0.13, "energies_along_the_limiting_hop_without_size_correction_eV": [0.0, 0.04, 0.1, 0.14, 0.1, 0.04, 0.0], "limiting_hop_bows_by_Å": 0.0}}, "structure": {"cell": {"a": 7.652}, "sites": [["Tl", "6b", 0, 0.5, 0.5], ["Ta", "2a", 0, 0, 0], ["S", "8c", 0.1718, 0.1718, 0.1718]], "relaxed_in": "r²SCAN+rVV10", "starting_structure": "a measured one from the Crystallography Open Database"}, "ground_state": {"method": "r²SCAN+rVV10", "program": "dft", "energy_above_hull_meV_per_atom": 0, "magnetic_order": "none"}, "notes_on_the_results": {"notes": ["For the vacancy and the saddle, DFT's energy is that of a structure which the potential relaxed and DFT didn't, since DFT's forces on it were already small.", "On the potential's vacancy and saddle, r²SCAN+rVV10 found forces of 0.03 eV/Å (rms), for which the change from relaxing, under 0.02 eV, was only estimated.", "Of 2 candidate hops, the potential has a finished band for 1. Those with no finished band include one of 5.41 Å along ⟨110⟩, whose roughly relaxed middle lies at 1.18 eV.", "To the potential this lattice is squeezed, with a mean pressure of 0.9 GPa, which can shift its own values.", "In the supercell the potential has 0.14 eV for the saddle that limits its own easiest path, and on the same structures, with no atom moved, a second potential, PET-OMat, has 0.10 eV."]}, "run_times": {"this_property": ["The learned potential PET-MAD, relaxations and nudged elastic bands for a vacancy's hops, then single points of the smaller cell in PET-OMat (63 atoms, at least 1 path, minima and saddles relaxed again with 255 atoms): 1.9 min on 16 vCPUs (AMD EPYC).", "The learned potential PET-MAD, finite-difference Hessian to precondition DFT's steps, 2 runs (63 atoms): 70 s each on 4 vCPUs (AMD EPYC).", "r²SCAN+rVV10 single point, 2 runs (63 atoms, 1 k-point, charged cell): 31 s each on 4 vCPUs (AMD EPYC).", "Together these used 43 vCPU-minutes."]}}